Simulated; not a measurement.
{"property": "adsorption energy", "adsorbate": "SiCl4", "adsorbate_name": "silicon tetrachloride", "adsorbate_formula": "Cl4Si", "surface": "bare tetragonal SrTiO₃(001), TiO₂-ended", "series": ["Adsorption of the chlorosilanes on bare tetragonal SrTiO₃(001), TiO₂-ended, changing the number of Cl", "Adsorption of the compounds MCl4 on bare tetragonal SrTiO₃(001), TiO₂-ended, changing the central atom M", "Adsorption of SiCl4 on bare TiO₂ and SrTiO₃, changing the form and face"], "definition": "The energy of the slab with one adsorbate, less those of the relaxed clean slab and the free adsorbate, so that a negative one means binding. It has no zero-point, thermal or spin–orbit term.", "method": "Plane-wave PAW DFT, with a dipole correction and Gaussian smearing of 0.01 eV, extrapolated to none. r²SCAN+rVV10 relaxed the slabs at a cutoff of 570 eV with a shifted 2×2 mesh. rev-vdW-DF2, RPBE-D3, HSE06-D3 and ωB97M-V are self-consistent single points on those structures, at 510 eV (570 for ωB97M-V). D3 is the dftd3 library's, with zero damping for RPBE and Becke–Johnson damping for HSE06. The free adsorbate is in a box, at Γ. The DFT code's cutoffs are the middle of a smooth edge, and its single points have its search for lower electronic states. The slab's runs have no spin, and that with the adsorbate was tested for a magnetic state.", "slab": "The slab was cut from the bulk crystal, with 5 planes, of which the lowest 2 are held. Its back is bare and relaxed. Its cell has 24 Ti, 64 O and 16 Sr, and one adsorbate on one side, which is 0.83 per nm².", "search": "The learned potential PET-MAD with D3 and another learned potential proposed poses from 208 starts and 48 further moves. DFT took a few steps in 9 trials, and went on to relax 4. The search was for the whole molecule, and didn't look for its reactions, whose products may lie much lower. Starts were put in contact, so a barrier may lie between the gas and a structure here.", "known_errors": "Against 25 measured energies of small molecules on bare MgO, TiO₂ and ZnO, r²SCAN+rVV10 passed our check. It missed them by 0.12 eV on average (20% of their mean), always binding too strongly, and changes between like cases by 0.08 eV (23%). The other methods' errors in the energies were 9% in rev-vdW-DF2, 17% in RPBE-D3, 24% in HSE06-D3 and 19% in ωB97M-V. None of those adsorbates had Cl or Si, so this case counts as unchecked. In 76 adsorptions of molecules on silicon and, less often, its oxide and nitride, mostly weak ones, the mean differences from our values corrected to CCSD(T) were 8% (0.05 eV) for r²SCAN+rVV10, 10% for rev-vdW-DF2, 12% for ωB97M-V, 15% for RPBE-D3 and 17% for HSE06-D3. In 70 random cases, two searches that were at least as thorough as this one differed by over 0.05 eV in five (by up to 1.2 eV, or about 50%), and in a sixth only one of them found a minimum with the molecule whole. So a lower structure is missed in a few per cent or more. In 25 cases, 1.3 to 2 times the area moved the energy by 0.02 eV on average (1%), and 0.19 at most. In 27 cases on nine crystalline faces, a slab half as thick again moved it by 0.01 eV on average (1%) and 0.08 at most, but on rutile TiO₂(110) the thickness moved it by up to 0.3 eV (12%).", "notes": ["This slab is the plain cut of the crystal's low-temperature form, and leaves out any reconstruction of the real face."], "adsorption_energy_eV": {"r²SCAN+rVV10": -2.14, "rev-vdW-DF2": -1.85, "RPBE-D3": -1.75, "HSE06-D3": -2.57, "ωB97M-V": -2.27}, "agreement": "The 5 functionals agree on the sign. They span 0.82 eV, or 38% of r²SCAN+rVV10's value.", "lower_product_from_another_start": {"about": "So in r²SCAN+rVV10 the whole adsorbate is at best metastable. The barrier to this wasn't calculated and may be high, and other products may lie lower.", "binding": "It is split into Cl2Si (bonded to the surface's O and Ti) and 2 × Cl (bonded to the surface's Ti). Within the adsorbate 2 Si–Cl bonds opened.", "energy_from_the_same_zero_eV": {"r²SCAN+rVV10": -3.35, "rev-vdW-DF2": -2.95, "RPBE-D3": -2.95, "HSE06-D3": -3.8, "ωB97M-V": -3.54}}, "log10_of_the_desorption_rate_per_s": {"about": "Only an estimate, which takes the binding energy for the barrier. Its prefactor of 1e16 per second is assumed, and could be off by two or three powers of ten. Each 0.1 eV of error in the energy is about another, and r²SCAN+rVV10 mostly binds too strongly, so the true rate is probably higher, and may lie outside the range. A reaction may come first.", "150 °C": {"r²SCAN+rVV10": -9, "range_over_the_functionals": [-15, -5]}, "300 °C": {"r²SCAN+rVV10": -3, "range_over_the_functionals": [-7, 1]}}, "in_r²SCAN+rVV10": {"geometry": {"about": "A bond here is a distance within 0.4 Å of the sum of two covalent radii, or 0.3 Å with H.", "binding": "2 of its Cl are each bonded to 1 Ti of the surface; its Si is bonded to 1 O of the surface.", "bonds_to_the_surface": {"adsorbate Cl (which had bonds to 1 Si) to surface Ti (which had bonds to 5 O)": {"ang": [2.42, 2.42], "bond_index_ICOBI": [0.45, 0.44]}, "adsorbate Si (which had bonds to 4 Cl) to surface O (which had bonds to 2 Sr and 2 Ti)": {"ang": [1.62], "bond_index_ICOBI": [0.84]}}, "height_of_its_lowest_Si_over_the_outermost_O_and_Ti_ang": 2.37, "its_most_changed_bonds_free_and_adsorbed_ang": {"Si–Cl": [[2.022, 2.336], [2.022, 2.332], [2.022, 2.062], [2.022, 2.059]]}, "largest_move_in_the_slab_but_for_H_ang": {"O": 0.72}, "shortest_distance_to_its_periodic_images_ang": 8.06}, "parts_of_the_energy_eV": {"straining_the_slab": 1.91, "straining_the_adsorbate": 3.6, "joining_the_two_in_those_shapes": -7.65}, "rVV10's_term_within_the_whole_eV": -0.46, "bader_charges_e": {"net_on_the_adsorbate's_atoms": 0.12, "at_its_closest_bonds_before_and_after": {"adsorbate Cl (which had bonds to 1 Si)": [-0.76, -0.7], "surface Ti (which had bonds to 5 O)": [2.29, 2.28], "adsorbate Si (which had bonds to 4 Cl)": [3.03, 3.05], "surface O (which had bonds to 2 Sr and 2 Ti)": [-1.25, -1.56]}}, "dipole_of_the_free_adsorbate_debye": 0.0, "shift_of_the_vacuum_level_on_adsorption_eV": 0.92, "vibrations": {"about": "Harmonic and unscaled. The slab is fixed but for atoms bonded to the adsorbate (unless 6.5 or more times as heavy as their partner), so some modes are partly the slab's. The zero-point change is with all of it fixed. The adsorbed list has only modes with over 12% of their kinetic energy on the adsorbate, so it may lack the Si–O stretching against the surface, in which mostly the slab's lighter atom moves. Modes against the surface are rough, and those under 100 cm⁻¹ aren't listed.", "free_per_cm": [614, 611, 611, 416, 218, 218, 218, 145, 145], "adsorbed_per_cm": [909, 586, 466, 461, 403, 388, 357, 353, 317, 279, 260, 215, 207, 203, 196, 177, 153], "change_of_zero_point_energy_on_adsorption_eV": 0.03}, "other_relaxed_structures": [{"binding": "3 of its Cl are each bonded to 1 Ti of the surface; its Si is bonded to 1 O of the surface. Within the slab 1 Sr–O and 1 Ti–O bonds opened.", "closest_bonds": ["adsorbate Cl (which had bonds to 1 Si) to surface Ti (which had bonds to 5 O), 2.42 Å", "adsorbate Si (which had bonds to 4 Cl) to surface O (which had bonds to 2 Sr and 2 Ti), 1.60 Å"], "energy_from_the_same_zero_eV": -1.69}], "structure": {"about": "In Å, from the slab's nearest atom, with z along the outward normal.", "cell_ang": [[11.005, 0.0, 0.0], [0.0, 11.005, 0.0], [0.0, 0.0, 29.0]], "adsorbate": ["Si 0.10 0.10 1.62", "Cl 1.43 1.42 2.47", "Cl -1.09 -1.07 2.82", "Cl -1.56 1.75 1.70", "Cl 1.73 -1.56 1.70"], "nearest_atoms_of_the_slab": ["O 0.00 0.00 0.00", "Ti -1.60 1.41 -0.70", "Ti 1.39 -1.59 -0.70", "O 2.73 -2.78 -0.92", "O -2.79 2.74 -0.92", "O 0.01 2.73 -0.86", "O 2.73 0.01 -0.85", "O -2.74 -0.01 -0.80", "O -0.01 -2.75 -0.81", "O 2.76 2.74 -0.77"]}}, "orbital_levels_from_the_vacuum_eV": {"about": "A thin slab's edges differ from a thick crystal's, and may be those of either face. An empty level within 1.2 eV of the vacuum is left out.", "r²SCAN+rVV10": {"clean_slab_over_the_whole_zone": {"highest_filled": -5.5, "lowest_empty": -3.78}, "free_adsorbate": {"highest_filled": -8.47, "lowest_empty": -1.39}, "clean_slab_on_the_mesh": {"highest_filled": -5.65, "lowest_empty": -3.76}, "with_the_adsorbate_on_the_mesh": {"highest_filled": -6.58, "lowest_empty": -4.72, "shares_of_those_on_the_adsorbate": [0.0, 0.0]}}, "HSE06": {"clean_slab_over_the_whole_zone": {"highest_filled": -6.16, "lowest_empty": -3.3}, "free_adsorbate": {"highest_filled": -9.15, "lowest_empty": -1.26}, "clean_slab_on_the_mesh": {"highest_filled": -6.31, "lowest_empty": -3.28}, "with_the_adsorbate_on_the_mesh": {"highest_filled": -7.27, "lowest_empty": -4.26, "shares_of_those_on_the_adsorbate": [0.0, 0.0]}}}, "runs_below": "They are those on the slab with its adsorbate, and any that ran out of memory. The references' had like inputs, and are left out with their warnings. The first steps were stopped after six on purpose, which the DFT code can call a failure.", "run_times": ["relaxations with a learned potential, and not DFT (109 atoms): 14 s on one shared H100.", "search for poses with the learned potential PET-MAD-S 1.6.0 and D3 (109 atoms): 1,080 s on 16 vCPUs (AMD EPYC).", "r²SCAN+rVV10 first steps from several poses in the DFT code, 3 runs (109 atoms): 270 to 1,270 s each on 8 vCPUs (AMD EPYC, Intel Xeon).", "r²SCAN+rVV10 relaxation, 4 runs (109 atoms): 138 to 287 s each on 8 vCPUs (AMD EPYC).", "r²SCAN+rVV10 forces at displaced structures, for vibrations, in the DFT code (109 atoms): 2,195 s on 8 vCPUs (AMD EPYC).", "r²SCAN+rVV10 single point, 3 runs (109 atoms): 211 to 538 s each on 16 vCPUs (AMD EPYC).", "rev-vdW-DF2 and RPBE single points, 2 runs (109 atoms): 93 to 100 s each on 8 vCPUs (AMD EPYC).", "HSE06 single point, 2 runs (109 atoms): 710 to 1,982 s each on 16 vCPUs (AMD EPYC, Intel Xeon).", "ωB97M-V single point, 2 runs (109 atoms): 2,239 to 2,580 s each on 16 vCPUs (AMD EPYC).", "run in the DFT code that needed more memory, 2 runs: 543 to 764 s each on 8 vCPUs (AMD EPYC)."]}